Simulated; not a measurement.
{"formula": "(NH4)2PdCl6", "space_group": "P2_1/c", "property": "orbital make-up of the electronic states", "method": {"name": "r²SCAN+rVV10, with Löwdin's projections of the states", "program": "our DFT code", "known_error": "In our tests on 61 crystals, our DFT code and VASP agreed within 0.05 eV on a centre and 1 point on a share nine times in ten, but another choice of orbitals often changes a share by 10 to 60% of itself, and typically moves a centre by 0.1 eV, or by 0.3 for an early metal's d and 0.7 for a metal's p."}, "notes": ["Our DFT code projects the states on free atoms' orbitals, made orthogonal by Löwdin's method, and our own script averages over energy, so counts and shares are approximate.", "A shell's centre is the mean energy of the middle 80% of its filled states, over all its element's atoms, and its marks are the means around their 10% and 90% points. Its count includes its share of the bonds, so a formally empty shell has one too.", "What a shell has below the lowest energy that is counted, as in the 2s bands of N, O and F, is left out, so its count can be short.", "Energies are from the valence-band top, and states are counted down to −12 eV. A shell may have gaps between its marks, so its centre is a mean and needn't be a level. Weight in a distant band can pull a mark far out, and the centre too.", "The shares of the highest filled and the lowest empty state are means over any states that are degenerate with them. Those within 0.3 eV can differ, since a flatter band nearby can outweigh that state.", "The rest of the states lies in shells that aren't named, such as most elements' outer s, or in no orbital, as between the atoms. Most metals' empty p shells aren't projected on, so their neighbours' counts and shares take in part of that weight."], "caution": "The crystal's structure or ground state is in some doubt; see the notes after the results.", "structure": {"cell": {"a": 6.815, "b": 6.818, "c": 12.002, "beta": 124.51}, "sites": [["N", "4e", 0.2513, 0.0001, 0.7501], ["H", "4e", 0.0997, 0.5565, 0.1656], ["H", "4e", 0.2318, 0.1483, 0.7557], ["H", "4e", 0.28, 0.5676, 0.3347], ["H", "4e", 0.3942, 0.5229, 0.2444], ["Pd", "2a", 0, 0, 0], ["Cl", "4e", 0.2204, 0.2408, 0.4982], ["Cl", "4e", 0.237, 0.003, 0.2355], ["Cl", "4e", 0.2593, 0.7222, 0.5]], "relaxed_in": "r²SCAN+rVV10", "starting_structure": "a calculated one from the Materials Project"}, "values": {"filled_shells": {"N 2p": {"electrons_per_atom": 4.2, "centre_eV": -7.28, "lower_mark_eV": -7.4, "upper_mark_eV": -6.7}, "H 1s": {"electrons_per_atom": 0.5, "centre_eV": -7.28, "lower_mark_eV": -7.4, "upper_mark_eV": -6.4}, "Pd 4d": {"electrons_per_atom": 8.2, "centre_eV": -3.46, "lower_mark_eV": -4.6, "upper_mark_eV": -0.6}, "Cl 3p": {"electrons_per_atom": 5.4, "centre_eV": -1.49, "lower_mark_eV": -3.9, "upper_mark_eV": -0.4}}, "shares_within_0.3_eV_of_the_valence_band_top_percent": {"Cl 3p": 95, "Pd 4d": 4}, "shares_within_0.3_eV_of_the_conduction_band_bottom_percent": {"Cl 3p": 58, "Pd 4d": 37, "the rest": 5}, "shares_of_the_highest_filled_state_percent": {"Cl 3p": 98, "Pd 4d": 1}, "shares_of_the_lowest_empty_state_percent": {"Cl 3p": 55, "Pd 4d": 39, "the rest": 6}}, "ground_state": {"method": "r²SCAN+rVV10", "program": "our DFT code", "energy_above_hull_meV_per_atom": 0, "magnetic_order": "none"}, "notes_on_the_results": {"notes": ["The remaining notes are on the crystal's structure and ground state.", "In our tests on crystals of molecules, so narrow a gap in r²SCAN+rVV10 was typically 25 to 40% narrower than HSE06's."]}, "run_times": {"this_property": ["Our DFT code, r²SCAN+rVV10 single point with density of states (34 atoms, 48 k-points, 384-point k-mesh for the density of states): 71 s on 16 vCPUs (AMD EPYC)."]}}